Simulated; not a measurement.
{"material": "R-3m Pt₂Te₃(0001) on Pm-3m TiTc(110)", "family": "joints between two conductors", "design": {"substrate": "TiTc", "film": "Pt2Te3", "fit": 1}, "method": "One abrupt interface between two stoichiometric slabs in vacuum, at 0 K, with the film strained to the substrate. Indices are on the axes of each space group's standard setting. Each crystal was relaxed beforehand in r²SCAN+rVV10 in VASP. The learned potential PET-MAD ranked its faces and endings, and with D3 chose the arrangement, and but for magnetic metals and some other magnets set the film's thinning and inner displacements and each slab's far face, which DFT holds as they are. r²SCAN+rVV10 in our DFT code (PAW, 480 eV, dipole correction) relaxed up to 6 Å on each side of the interface, and the same atoms of each slab alone, for up to three pairs of endings. The values are those of the pair with the highest work of separation less the cost of its two cuts, which is the potential's less what the bare slabs gain in DFT.", "check_against_measurements": {"summary": "The works were compared with published values for 30 pairs. The 6 pairs of solid elements, whose values rest on estimated surface energies, were 0.27 J/m² off (root mean square), but the 24 of a metal on a carbide, nitride or boride, mostly measured as liquid drops and then raised by 28% (the median by which the solid metals' calculated surface energies exceed their liquids' measured surface tensions), were 1.3 J/m² too high on average, and their differences hardly beat predicting none (1.15 against 1.26 J/m²). The work functions of 41 faces, nearly all of elements, were 0.31 eV off, and 0.11 eV too low on average. Works between other compounds, and the distance, are unchecked. About a fifth of the library was added after this comparison: most of its magnets, ordered alloys and semimetals, every crystal of over 24 atoms, and those with Pr, Nd or a noble gas.", "properties": {"work of separation": {"bar": "missed, with an error in a change of 1.18 J/m², against a bar of 0.45 and 1.44 for predicting no change", "least_change_taken_as_resolved": "1.45 J/m²"}, "contact potential": {"bar": "missed, with an error in a change of 0.41 eV, against a bar of 0.30 and 0.82 for predicting no change", "least_change_taken_as_resolved": "0.45 eV"}}}, "warnings": ["Nothing tests how far the two crystals would react in time, or whether this interface could be grown. Other faces, endings or oxygen contents can give very different values."], "substrate": {"formula": "TiTc", "space_group": "Pm-3m", "lattice_lengths_A": [3.088, 3.088, 3.088], "face": "(110)", "cells_in_the_ending": 1, "outer_planes_before_relaxing": "TiTc, TiTc at 2.2 Å", "on_the_relaxed_bare_face": "each element's outermost atom lies at a depth of 0.0 Å for Tc and 0.1 Å for Ti", "bare_work_function_eV": 4.64}, "film": {"formula": "Pt2Te3", "space_group": "R-3m", "lattice_lengths_A": [4.014, 4.014, 51.778], "face": "(0001)", "cells_in_the_ending": 1, "outer_planes_before_relaxing": "Te, Pt at 1.4 Å, Te at 2.7 Å", "on_the_relaxed_bare_face": "each element's outermost atom lies at a depth of 0.0 Å for Te and 1.4 Å for Pt", "note": "The lattice lengths are the unstrained crystal's, and the bare levels the strained film's.", "bare_work_function_eV": 4.63}, "fit": "8 cells of Pt₂Te₃(0001) on 8 of TiTc(110), with [5-4-10] along [1-13], in 107.9 Å² and 176 atoms; the film is strained by +1.0% and −4.3% in the plane and +3.0% along its normal", "values": {"work_of_separation_J_per_m2": 2.02, "shortest_distance_across_A": 2.58, "contact_potential_eV": -0.01}, "standard_errors": {}, "definitions": {"work_of_separation_J_per_m2": "The energy to part the interface into two relaxed slabs, with the film still strained.", "shortest_distance_across_A": "The shortest distance between an atom of the substrate and one of the film.", "contact_potential_eV": "The film's work function less the substrate's, on the bare faces that join."}, "search": ["the learned potential PET-MAD, with D3's dispersion, relaxed 32 placings, and has a work of separation of 2.30 J/m² for this one", "TiTc ends, before relaxing and in one cell of its face, in TiTc, TiTc at 2.2 Å", "Pt₂Te₃ ends, before relaxing and in one cell of its face, in Te, Pt at 1.4 Å, Te at 2.7 Å"], "other_endings": [], "bonding": "shortest distance across 2.58 Å (Te–Tc, the film's atom first); contacts within 1.17 times their covalent radii and 0.7 Å of both atoms' shortest: Te–Tc 12.0 per nm² at 2.58–3.10 Å, Te–Ti 9.3 per nm² at 2.70–3.16 Å", "structure": {"cell_A": [[-9.264, -4.367, 0.0], [6.176, -8.734, 0.0], [0.0, 0.0, 43.2]], "symbols": "Ti Tc Ti Tc Ti Tc Ti Tc Ti Tc Ti Tc Ti Tc Ti Tc Ti Tc Ti Tc Ti Tc Ti Tc Ti Tc Ti Tc Ti Tc Ti Tc Ti Tc Ti Tc Ti Tc Ti Tc Ti Tc Ti Tc Ti Tc Ti Tc Ti Tc Ti Tc Ti Tc Ti Tc Ti Tc Ti Tc Ti Tc Ti Tc Ti Tc Ti Tc Ti Tc Ti Tc Ti Tc Ti Tc Ti Tc Ti Tc Ti Tc Ti Tc Ti Tc Ti Tc Ti Tc Ti Tc Ti Tc Ti Tc Te Pt Te Te Pt Pt Te Te Pt Te Te Pt Te Te Pt Pt Te Te Pt Te Te Pt Te Te Pt Pt Te Te Pt Te Te Pt Te Te Pt Pt Te Te Pt Te Te Pt Te Te Pt Pt Te Te Pt Te Te Pt Te Te Pt Pt Te Te Pt Te Te Pt Te Te Pt Pt Te Te Pt Te Te Pt Te Te Pt Pt Te Te Pt Te", "substrate_atoms": 96, "positions_from_the_learned_potential_A": [[0.0, -10.92, 7.52], [-4.63, -4.37, 7.46], [-6.17, -4.37, 9.61], [-4.63, -2.18, 9.59], [-0.0, -10.92, 11.77], [-4.63, -4.37, 11.76], [-6.18, -4.38, 13.92], [-4.63, -2.18, 13.93], [-0.0, -10.89, 16.01], [-4.62, -4.37, 16.13], [-6.17, -4.31, 18.11], [1.53, -10.89, 18.23], [-3.09, -6.56, 7.52], [-1.54, -8.74, 7.46], [-3.08, -8.74, 9.61], [-1.54, -6.55, 9.59], [-3.09, -6.55, 11.77], [-1.54, -8.73, 11.76], [-3.09, -8.73, 13.95], [-1.55, -6.56, 13.93], [-3.09, -6.57, 16.14], [-1.55, -8.73, 16.14], [-3.12, -8.75, 18.38], [-1.5, -6.57, 18.23], [-3.09, -2.19, 7.52], [-1.54, -4.37, 7.46], [-3.08, -4.37, 9.61], [-1.54, -2.18, 9.59], [-3.09, -2.18, 11.77], [-1.54, -4.37, 11.76], [-3.09, -4.37, 13.95], [-1.55, -2.18, 13.95], [-3.08, -2.18, 16.16], [-1.57, -4.36, 16.13], [-3.1, -4.4, 18.25], [-1.53, -2.18, 18.54], [0.0, -6.56, 7.52], [1.55, -8.74, 7.46], [0.0, -8.74, 9.61], [1.55, -6.55, 9.59], [-0.0, -6.55, 11.77], [1.54, -8.73, 11.76], [-0.0, -8.73, 13.91], [1.55, -6.55, 13.92], [0.01, -6.57, 16.02], [1.55, -8.73, 16.13], [0.01, -8.74, 18.23], [1.54, -6.57, 18.24], [0.0, -2.19, 7.52], [1.55, -4.37, 7.46], [0.0, -4.37, 9.61], [-7.72, -6.55, 9.59], [-0.0, -2.18, 11.77], [1.54, -4.37, 11.76], [-0.01, -4.36, 13.92], [1.54, -2.18, 13.92], [-0.02, -2.19, 16.12], [1.54, -4.36, 16.09], [-0.02, -4.42, 18.08], [1.5, -2.19, 18.32], [-3.09, -10.92, 7.52], [-7.72, -4.37, 7.46], [-9.26, -4.37, 9.61], [-1.54, -10.92, 9.59], [-3.09, -10.92, 11.77], [-7.72, -4.37, 11.76], [6.16, -8.74, 13.94], [-1.56, -10.91, 13.92], [-3.12, -10.9, 16.09], [-7.72, -4.37, 16.09], [-9.18, -4.38, 18.17], [-1.52, -10.88, 18.19], [3.09, -6.56, 7.52], [4.63, -8.74, 7.46], [3.09, -8.74, 9.61], [-4.63, -10.92, 9.59], [3.09, -6.55, 11.77], [4.63, -8.73, 11.76], [3.09, -8.74, 13.95], [4.63, -6.55, 13.95], [3.11, -6.54, 16.1], [4.63, -8.75, 16.19], [3.11, -8.71, 18.28], [-4.63, -10.92, 18.35], [-6.17, -6.56, 7.52], [-4.63, -8.74, 7.46], [-6.17, -8.74, 9.61], [-4.63, -6.55, 9.59], [-6.18, -6.55, 11.77], [-4.63, -8.73, 11.76], [-6.17, -8.73, 13.94], [-4.63, -6.55, 13.95], [-6.18, -6.54, 16.1], [-4.62, -8.71, 16.19], [3.03, -4.3, 18.18], [-4.67, -6.52, 18.42], [0.4, -4.09, 35.74], [2.04, -5.69, 34.3], [-0.18, -6.2, 32.89], [0.3, -3.96, 30.15], [1.94, -5.56, 28.9], [-6.83, -7.72, 27.4], [0.21, -3.86, 26.15], [1.86, -5.42, 23.56], [-0.4, -5.91, 22.14], [0.15, -3.62, 20.62], [5.41, -9.0, 35.74], [0.88, -1.87, 34.3], [-1.34, -2.38, 32.89], [5.32, -8.87, 30.15], [0.78, -1.74, 28.9], [-7.99, -3.9, 27.4], [5.23, -8.78, 26.15], [0.68, -1.6, 23.55], [-1.53, -2.11, 22.14], [5.02, -8.61, 20.55], [-5.01, -9.55, 35.74], [-3.37, -11.15, 34.3], [3.68, -7.29, 32.89], [-5.11, -9.42, 30.15], [-3.46, -11.02, 28.9], [-2.97, -8.81, 27.4], [-5.19, -9.32, 26.15], [-3.57, -10.93, 23.56], [3.45, -7.08, 22.19], [-5.19, -9.35, 20.59], [-6.17, -5.72, 35.74], [-4.53, -7.32, 34.3], [-6.74, -7.84, 32.89], [-6.26, -5.6, 30.15], [-4.62, -7.2, 28.9], [-4.13, -4.99, 27.4], [-6.35, -5.5, 26.15], [-4.69, -7.1, 23.51], [-6.91, -7.62, 22.15], [-6.43, -5.54, 20.53], [-1.15, -10.64, 35.74], [-5.68, -3.5, 34.3], [-7.9, -4.01, 32.89], [-1.25, -10.51, 30.15], [-5.78, -3.38, 28.9], [0.89, -9.9, 27.4], [-1.33, -10.41, 26.15], [-5.86, -3.27, 23.44], [-1.93, -12.53, 22.1], [-1.41, -10.33, 20.67], [-2.31, -6.82, 35.74], [-0.67, -8.42, 34.3], [-2.88, -8.93, 32.89], [-2.4, -6.69, 30.15], [-0.76, -8.29, 28.9], [-0.27, -6.08, 27.4], [-2.49, -6.59, 26.15], [-0.89, -8.15, 23.52], [-3.06, -8.72, 22.09], [-2.73, -6.51, 20.5], [-3.46, -3.0, 35.74], [-1.82, -4.6, 34.3], [-4.04, -5.11, 32.89], [-3.56, -2.87, 30.15], [-1.92, -4.47, 28.9], [-1.43, -2.26, 27.4], [-3.65, -2.77, 26.15], [-2.01, -4.36, 23.54], [-4.21, -4.87, 22.09], [-3.66, -2.66, 20.57], [1.55, -7.91, 35.74], [3.19, -9.51, 34.3], [0.98, -10.02, 32.89], [1.46, -7.78, 30.15], [3.1, -9.38, 28.9], [3.59, -7.17, 27.4], [1.37, -7.68, 26.15], [2.96, -9.31, 23.57], [0.79, -9.76, 22.07], [1.22, -7.45, 20.67]], "relaxed_positions_A": [[0.0, -10.92, 7.52], [-4.63, -4.37, 7.46], [-6.17, -4.37, 9.61], [-4.63, -2.18, 9.59], [-0.0, -10.92, 11.77], [-4.63, -4.37, 11.76], [-6.18, -4.38, 13.91], [-4.62, -2.19, 13.92], [0.0, -10.89, 16.01], [-4.62, -4.37, 16.12], [-6.14, -4.28, 18.1], [1.56, -10.9, 18.22], [-3.09, -6.56, 7.52], [-1.54, -8.74, 7.46], [-3.08, -8.74, 9.61], [-1.54, -6.55, 9.59], [-3.09, -6.55, 11.77], [-1.54, -8.73, 11.76], [-3.1, -8.73, 13.93], [-1.55, -6.55, 13.93], [-3.1, -6.58, 16.12], [-1.56, -8.74, 16.11], [-3.13, -8.73, 18.33], [-1.55, -6.58, 18.21], [-3.09, -2.19, 7.52], [-1.54, -4.37, 7.46], [-3.08, -4.37, 9.61], [-1.54, -2.18, 9.59], [-3.09, -2.18, 11.77], [-1.54, -4.37, 11.76], [-3.09, -4.37, 13.94], [-1.54, -2.18, 13.96], [-3.07, -2.17, 16.14], [-1.56, -4.36, 16.14], [-3.08, -4.4, 18.24], [-1.51, -2.2, 18.55], [0.0, -6.56, 7.52], [1.55, -8.74, 7.46], [0.0, -8.74, 9.61], [1.55, -6.55, 9.59], [-0.0, -6.55, 11.77], [1.54, -8.73, 11.76], [-0.0, -8.74, 13.9], [1.55, -6.55, 13.92], [0.01, -6.58, 16.03], [1.55, -8.73, 16.1], [0.0, -8.76, 18.19], [1.53, -6.58, 18.25], [0.0, -2.19, 7.52], [1.55, -4.37, 7.46], [0.0, -4.37, 9.61], [-7.72, -6.55, 9.59], [-0.0, -2.18, 11.77], [1.54, -4.37, 11.76], [-0.01, -4.36, 13.92], [1.54, -2.19, 13.93], [-0.01, -2.19, 16.14], [1.54, -4.37, 16.1], [-0.03, -4.48, 18.12], [1.51, -2.2, 18.32], [-3.09, -10.92, 7.52], [-7.72, -4.37, 7.46], [-9.26, -4.37, 9.61], [-1.54, -10.92, 9.59], [-3.09, -10.92, 11.77], [-7.72, -4.37, 11.76], [6.17, -8.74, 13.93], [-1.55, -10.92, 13.92], [-3.12, -10.9, 16.09], [-7.71, -4.36, 16.09], [-9.15, -4.31, 18.17], [-1.51, -10.88, 18.22], [3.09, -6.56, 7.52], [4.63, -8.74, 7.46], [3.09, -8.74, 9.61], [-4.63, -10.92, 9.59], [3.09, -6.55, 11.77], [4.63, -8.73, 11.76], [3.1, -8.74, 13.93], [4.63, -6.55, 13.95], [3.1, -6.55, 16.1], [4.64, -8.74, 16.18], [3.11, -8.72, 18.22], [-4.6, -10.91, 18.38], [-6.17, -6.56, 7.52], [-4.63, -8.74, 7.46], [-6.17, -8.74, 9.61], [-4.63, -6.55, 9.59], [-6.18, -6.55, 11.77], [-4.63, -8.73, 11.76], [-6.18, -8.73, 13.92], [-4.64, -6.55, 13.94], [-6.18, -6.54, 16.1], [-4.64, -8.72, 16.17], [3.03, -4.36, 18.18], [-4.68, -6.53, 18.42], [0.41, -4.11, 35.79], [2.05, -5.71, 34.35], [-0.17, -6.22, 32.94], [0.31, -3.99, 30.19], [1.95, -5.59, 28.95], [-6.82, -7.75, 27.45], [0.23, -3.89, 26.2], [1.84, -5.41, 23.59], [-0.41, -5.92, 22.19], [0.14, -3.64, 20.68], [5.43, -9.03, 35.79], [0.89, -1.89, 34.35], [-1.32, -2.4, 32.94], [5.33, -8.9, 30.19], [0.8, -1.77, 28.95], [-7.98, -3.92, 27.45], [5.25, -8.8, 26.2], [0.64, -1.59, 23.57], [-1.55, -2.12, 22.16], [4.99, -8.6, 20.57], [-4.99, -9.57, 35.79], [-3.35, -11.17, 34.35], [3.69, -7.32, 32.94], [-5.09, -9.45, 30.19], [-3.45, -11.05, 28.95], [-2.96, -8.84, 27.45], [-5.18, -9.35, 26.2], [-3.58, -10.93, 23.59], [3.45, -7.07, 22.24], [-5.18, -9.34, 20.65], [-6.15, -5.75, 35.79], [-4.51, -7.35, 34.35], [-6.73, -7.86, 32.94], [-6.25, -5.62, 30.19], [-4.61, -7.23, 28.95], [-4.12, -5.02, 27.45], [-6.33, -5.53, 26.2], [-4.71, -7.1, 23.56], [-6.93, -7.59, 22.2], [-6.45, -5.54, 20.53], [-1.13, -10.66, 35.79], [-5.67, -3.53, 34.35], [-7.89, -4.04, 32.94], [-1.23, -10.54, 30.19], [-5.77, -3.4, 28.95], [0.9, -9.93, 27.45], [-1.32, -10.44, 26.2], [-5.89, -3.28, 23.48], [-1.95, -12.54, 22.12], [-1.42, -10.31, 20.74], [-2.29, -6.84, 35.79], [-0.65, -8.44, 34.35], [-2.87, -8.95, 32.94], [-2.39, -6.72, 30.19], [-0.75, -8.32, 28.95], [-0.26, -6.11, 27.45], [-2.47, -6.62, 26.2], [-0.9, -8.14, 23.57], [-3.06, -8.72, 22.16], [-2.7, -6.52, 20.54], [-3.45, -3.02, 35.79], [-1.81, -4.62, 34.35], [-4.03, -5.13, 32.94], [-3.55, -2.89, 30.19], [-1.91, -4.5, 28.95], [-1.41, -2.29, 27.45], [-3.63, -2.8, 26.2], [-2.03, -4.36, 23.57], [-4.22, -4.87, 22.14], [-3.7, -2.68, 20.6], [1.57, -7.93, 35.79], [3.21, -9.54, 34.35], [0.99, -10.05, 32.94], [1.47, -7.81, 30.19], [3.11, -9.41, 28.95], [3.6, -7.2, 27.45], [1.39, -7.71, 26.2], [2.95, -9.3, 23.6], [0.77, -9.76, 22.15], [1.24, -7.46, 20.72]], "largest_force_eV_per_A": 0.018}, "run_times": ["structure search with the learned potential PET-MAD and D3 (176 atoms): 218 s on 16 vCPUs (AMD EPYC).", "r²SCAN+rVV10 relaxation of a slab in our DFT code, 3 runs (80 to 176 atoms): 100 to 700 s each on 16 vCPUs (AMD EPYC, Intel Xeon).", "r²SCAN+rVV10 single point of a slab in our DFT code (176 atoms): 444 s on 60 vCPUs (Intel Xeon).", "r²SCAN+rVV10 single point of a slab in our DFT code, 2 runs (80 to 96 atoms): 165 to 185 s each on 16 vCPUs (AMD EPYC)."]}